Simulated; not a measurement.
{"formula": "NpTeI", "space_group": "Pmmn", "property": "effective masses", "method": {"name": "r²SCAN+rVV10 without spin–orbit coupling or phonons, as the bare bands' conductivity masses, averaged over each edge's carriers at 300 K", "program": "The DFT code and BoltzTraP2 26.3.1", "known_error": "We have no test on magnets or on bands as narrow as its electrons', whose masses depend strongly on the functional, and whose real carriers often hop as small polarons."}, "notes": ["The layers lie in the ab plane.", "A carrier's mass is the harmonic mean over directions.", "The distance to the next band is the least at one k-point, among the states within 0.1 eV of the edge.", "A density-of-states mass is that of one band with both spins which would hold as many carriers.", "The moments are held in their order, which a real crystal may have lost at 300 K. Another order, even of nearly the same energy, can halve or double a heavy mass.", "In reality an actinide's 5f bands are much changed by spin–orbit coupling and by correlation, which are left out, so the figures for any edge that is made of them are only a rough guide.", "The remaining notes are on the crystal's structure and ground state.", "A partly filled 5f shell has several states in r²SCAN, and a calculation can end in one that is up to 0.1 eV per atom above the lowest, with another gap and another ranking of the magnetic orders.", "The ground state's moments on neptunium are the spins alone, without the orbital moments that spin–orbit coupling brings. The real moments on neptunium, and their order, may be quite different, or they may vanish.", "r²SCAN puts the filled 5f levels of neptunium too high and the empty ones too low, so the real gap may be much wider than r²SCAN's.", "The ground state's two gaps alone don't show whether spin–orbit coupling has inverted the bands.", "With spin–orbit coupling a gap in r²SCAN+rVV10 is usually too narrow, unless the bands are inverted, so it needn't be nearer the real one than the gap without.", "r²SCAN+rVV10 can choose the wrong magnetic order, or give one to a crystal that really has none."], "caution": "Some of these results are doubtful; see the notes after them.", "values": {"electron_mass_mₑ": 3.5, "electron_masses_by_direction_mₑ": {"along b": 2.8, "along a": 2.9, "along c": 6.6}, "electron_mass_within_layers_mₑ": 2.8, "electron_density_of_states_mass_mₑ": 4.3, "effective_density_of_conduction_states_at_300_K_per_cm3": 2.2e+20, "distance_to_the_next_conduction_band_of_its_spin_eV": 0.0, "distance_to_the_conduction_bottom_of_the_other_spin_eV": 0.05, "hole_mass_mₑ": 1.0, "hole_masses_by_direction_mₑ": {"along b": 0.35, "along a": 19, "along c": 20}, "hole_mass_within_layers_mₑ": 0.68, "hole_density_of_states_mass_mₑ": 2.2, "effective_density_of_valence_states_at_300_K_per_cm3": 8e+19, "distance_to_the_next_valence_band_of_its_spin_eV": 0.28, "distance_to_the_valence_top_of_the_other_spin_eV": 0.1}, "structure": {"origin_choice": 2, "cell": {"a": 4.507, "b": 6.244, "c": 8.699}, "sites": [["Np", "2a", 0.25, 0.25, 0.1431], ["Te", "2b", 0.25, 0.75, 0.1125], ["I", "2b", 0.25, 0.75, 0.6085]], "relaxed_in": "r²SCAN+rVV10", "starting_structure": "a calculated one from the Alexandria database"}, "ground_state": {"method": "r²SCAN+rVV10", "program": "dft", "energy_above_hull_meV_per_atom": 31, "magnetic_order": "ferrimagnetic", "kind_of_order_is_decided_in_this_method": false}, "notes_on_the_results": {"notes": ["Spin–orbit coupling, which is left out, takes much of r²SCAN+rVV10's gap, so the real masses may be far from these, and even several times lighter.", "The magnetic cell is twice as large as the crystal's primitive cell. That folds the bands, so the next band can be the same one, brought from another wavevector.", "The remaining notes are on the crystal's structure and ground state.", "Its opposed Np moments are equal, as in an antiferromagnet, and it counts as ferrimagnetic only because the cell that was calculated lacks the symmetry that relates their sites in the structure that is given.", "In its magnetic order, a distortion shifts atoms by up to 0.02 Å, which is averaged out in the structure that is given.", "Its orders lie further apart than couplings of spins could put them, mostly by their fillings of the 5f orbitals, so the order is in doubt."]}, "run_times": {"this_property": ["r²SCAN+rVV10 single point with band energies, 7 runs (12 atoms, 72 k-points, spin-polarised): from 8.0 min to 16 min (both of those: bands at 320 k-points) on 16 vCPUs, summing to 92 min.", "BoltzTraP2, band interpolation and Boltzmann transport (12 atoms, 23 bands, 750 irreducible k-points): 31 s on 4 vCPUs (AMD EPYC).", "Together these used 25 vCPU-hours."]}}